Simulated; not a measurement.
{"material": "amorphous SiO₂/largely crystalline HfO₂ with an oxide layer of 50% Ge and 50% Sr, at 3.6×10¹⁴ cations/cm²", "family": "thinner and thicker dipole layers between amorphous silica and largely crystalline hafnia", "design": {"dopant": "Sr", "codopant": "Ge", "share": 50, "cations": 4}, "added_cations_1e14_per_cm2": {"Ge": 1.81, "Sr": 1.81}, "method": "Learned potentials made this structure. NEP89 quenched the two films, and PET-MAD relaxed them, and then, with every mass set to 25 u, melted the middle of the stack at 5000 K, held it at 3200 K for 4.5 ps, cooled it to 1400 K in 9 ps and then to 100 K, and relaxed it. r²SCAN at 500 eV (PAW, Γ point, dipole correction) then relaxed it for up to 12 steps, towards 0.12 eV/Å. Atoms tagged 0 stayed where the potentials put them, and those tagged 2 moved as one body. The undoped stacks' and crystalline oxides' values were calculated beforehand in the DFT code, with the same PAW files. A threshold shift is the vacuum step of a blank, which is the same stack with a layer of HfO₂, less this stack's. The blank's layer has as many cations as this one. What HSE06 adds to the blank is taken from a blank with eight. No cell was tested for whether bonds still join the silica to the hafnia.", "check_against_measurements": "At this dose the method failed its check. With La, Al and Y, mean shifts from the blank were 0.165 V off, where predicting no shift gives 0.166, though the three came out in the measured order. From the stack with no layer, which wasn't the check's zero, they were 0.05 V off. The measured values were interpolated or scaled from other doses, and the other elements and quantities are unchecked at this one. No measured shift was compared for Ge. Measured with Sr alone, in other stacks: the most negative of five caps of unknown dose (Kirsch et al., Applied Physics Letters, 2008), whose shifts were 0.25 to 0.6 V in size (Sivasubramani et al., VLSI Symposium 2007).", "limits": "There is no silicon channel, gate metal or fixed charge, and the layer was put at the interface by hand. The potentials have no explicit long-range electrostatics. PET-MAD's energies favour large dipoles more than r²SCAN's do, so it probably exaggerates differences between layers. The slab's free faces can set its gap. The melt's height is fixed by an assumed volume for each oxide, which the added thickness mostly repeats.", "note": "This is one small glass. Its step scatters from glass to glass by 0.6 to 1.2 V, depending on the layer, so only the mean of many is a prediction. A state's shares are as the DFT code divides it among the atoms, and another division would give other shares.", "zero_of_the_shifts": "The blank only adds HfO₂ to HfO₂, which should shift nothing, yet its vacuum step lies 0.21 ± 0.05 V from that of the stack with no layer, for an unknown cause. So the zero of these shifts is unsure by about that much, and those from the blank were mostly more negative than the measured ones.", "threshold_shift_of_all_cells_V": {"mean": -0.44, "standard_error": 0.072, "cells": 128, "mean_from_the_stack_with_no_layer": -0.226}, "r2SCAN": {"vacuum_step_hafnia_less_silica_eV": -2.05, "slab_gap_eV": 3.656, "highest_filled_state_shares": {"Si": 0.04, "O": 0.93, "Hf": 0.0, "Ge": 0.0, "Sr": 0.03}, "lowest_empty_state_shares": {"Si": 0.0, "O": 0.4, "Hf": 0.6, "Ge": 0.0, "Sr": 0.0}, "threshold_shift_V": -0.358, "largest_force_left_eV_per_angstrom": 0.085, "dopants": {"Ge": {"effective_coordination_number": 4.49, "oxygen_bond_angstrom": 1.782, "share_of_its_oxygens_on_Si": 0.78, "share_of_its_oxygens_on_Hf": 0.22}, "Sr": {"effective_coordination_number": 4.9, "oxygen_bond_angstrom": 2.52, "share_of_its_oxygens_on_Si": 0.91, "share_of_its_oxygens_on_Hf": 0.36}}, "Si_O_Si_bridges": 39, "oxygens_on_one_Si": 18, "O_O_bonds": 0}, "structure_from_the_learned_potentials": {"cell_angstrom": [10.5, 10.5, 28.0], "elements": "Si O O O O O Si O O O O O Si Si O Si O O O Si O O O Si O Si Si Si O O Si Si O Si Si Si O O O Si Si O Si O O Si O O O O O Si O Si O O O O Si O Si O Si O O O O O O O O O O O O O O O Hf Hf O O O O O Hf Hf Hf Hf O O O O O O O Hf O Hf Hf O Hf O Hf Hf O O O O O Hf O O O O O O Hf O O O Hf O O Hf Hf O Hf O O Hf O Hf Hf O Hf O O O O O O Hf Hf O Ge O Sr Sr O Ge O O O", "tags": "1101111100111111100001001000011101100010000010000010101010100010111001111112221212212121112122112122222122211121121221121211111222122122111222111111111111", "positions_angstrom": [[9.984, 1.125, 11.701], [1.59, 3.978, 11.691], [5.498, 1.942, 7.813], [4.821, 7.844, 11.797], [6.114, 1.661, 11.932], [3.474, 8.352, 9.626], [2.571, 7.048, 9.312], [8.643, 1.79, 12.473], [8.62, 5.064, 6.714], [3.021, 6.167, 8.02], [5.543, 9.876, 14.184], [7.677, 3.694, 11.025], [4.835, 8.684, 10.406], [7.313, 2.762, 12.328], [3.648, 5.51, 12.684], [7.816, 5.197, 17.814], [6.162, 5.721, 11.41], [2.45, 4.68, 5.811], [6.457, 4.384, 8.042], [3.416, 8.642, 6.274], [3.221, 0.674, 7.453], [8.046, 5.791, 9.375], [1.993, 8.897, 7.07], [6.089, 3.212, 6.991], [9.921, 4.5, 13.743], [8.752, 9.887, 7.336], [2.376, 6.126, 6.505], [6.188, 8.374, 7.825], [5.011, 3.895, 5.988], [3.777, 1.644, 9.924], [2.181, 5.454, 11.888], [3.978, 10.448, 14.262], [9.232, 0.253, 6.036], [7.672, 5.297, 10.878], [9.927, 5.909, 12.968], [0.744, 7.982, 7.597], [3.233, 3.182, 7.806], [9.786, 8.64, 7.508], [1.054, 7.576, 9.126], [7.53, 5.58, 7.829], [8.826, 3.444, 6.615], [0.48, 1.343, 7.654], [0.002, 1.269, 6.094], [3.533, 9.895, 5.244], [2.683, 6.024, 10.5], [3.462, 3.5, 6.207], [7.404, 2.807, 6.143], [4.726, 8.61, 7.208], [8.807, 0.345, 8.655], [3.287, 2.171, 5.3], [5.522, 6.559, 13.933], [3.953, 1.818, 8.355], [9.633, 10.097, 11.683], [2.821, 0.724, 5.847], [1.931, 3.219, 14.188], [9.991, 2.781, 5.687], [3.57, 2.543, 12.343], [9.069, 2.975, 8.157], [5.057, 6.358, 12.397], [6.768, 6.92, 7.407], [9.789, 1.638, 8.714], [0.836, 6.633, 6.667], [1.974, 2.718, 12.644], [7.237, 9.408, 7.162], [3.541, 0.083, 12.708], [10.213, 1.846, 10.239], [0.853, 1.568, 12.503], [3.229, 7.18, 5.593], [1.272, 0.677, 5.333], [8.81, 6.005, 11.808], [6.852, 3.542, 13.611], [6.105, 8.311, 9.446], [1.875, 7.092, 17.262], [7.384, 3.643, 17.705], [9.408, 10.496, 17.053], [10.172, 5.373, 22.707], [2.115, 5.379, 22.746], [7.683, 3.631, 20.938], [3.151, 1.8, 16.994], [0.967, 0.124, 22.327], [3.854, 1.958, 18.97], [10.209, 3.623, 20.749], [2.116, 8.873, 22.746], [9.31, 2.479, 15.977], [4.916, 5.385, 22.688], [0.06, 0.047, 18.664], [3.547, 8.878, 21.211], [8.182, 1.764, 17.429], [2.214, 5.151, 17.657], [3.838, 8.825, 19.086], [4.918, 1.884, 22.689], [1.22, 8.875, 18.831], [10.209, 7.125, 20.75], [4.958, 7.13, 20.729], [9.275, 1.67, 19.059], [6.421, 1.831, 18.921], [8.8, 5.381, 21.234], [4.216, 10.481, 17.207], [8.799, 1.881, 21.234], [0.967, 7.126, 22.328], [7.685, 7.133, 20.938], [6.208, 0.133, 22.321], [4.916, 8.882, 22.685], [2.725, 8.996, 17.324], [0.968, 3.625, 22.328], [2.429, 0.125, 20.928], [4.957, 3.628, 20.733], [1.681, 0.393, 17.4], [9.497, 7.041, 14.1], [4.416, 3.504, 16.913], [6.209, 3.632, 22.321], [7.12, 8.146, 15.829], [3.784, 1.354, 15.076], [7.356, 5.383, 22.751], [6.456, 8.705, 18.667], [2.431, 3.628, 20.931], [10.172, 8.881, 22.706], [5.317, 8.115, 15.14], [9.679, 7.724, 16.891], [2.118, 1.874, 22.746], [8.068, 5.624, 16.277], [6.209, 7.133, 22.318], [8.899, 5.731, 18.873], [1.704, 3.281, 16.894], [5.1, 7.18, 18.679], [0.263, 3.534, 15.281], [1.028, 5.401, 19.062], [3.548, 1.878, 21.214], [7.359, 1.884, 22.756], [7.681, 0.134, 20.939], [5.402, 3.547, 18.646], [7.356, 8.884, 22.752], [3.547, 5.38, 21.214], [5.471, 0.079, 18.686], [2.428, 7.128, 20.926], [8.799, 8.884, 21.232], [9.167, 8.884, 19.111], [6.34, 5.617, 18.413], [6.904, 0.213, 17.114], [4.956, 0.131, 20.732], [10.176, 1.875, 22.702], [10.207, 0.121, 20.747], [0.128, 7.165, 18.688], [8.03, 9.031, 17.328], [0.324, 5.345, 16.177], [9.505, 6.446, 15.72], [3.308, 9.181, 15.12], [4.692, 3.648, 14.355], [7.392, 9.963, 12.254], [0.954, 6.311, 12.51], [4.421, 1.159, 11.515], [3.83, 5.382, 18.954], [5.217, 10.181, 10.78], [4.402, 7.54, 16.85]]}, "structure_after_r2SCAN": {"cell_angstrom": [10.5, 10.5, 28.0], "elements": "Si O O O O O Si O O O O O Si Si O Si O O O Si O O O Si O Si Si Si O O Si Si O Si Si Si O O O Si Si O Si O O Si O O O O O Si O Si O O O O Si O Si O Si O O O O O O O O O O O O O O O Hf Hf O O O O O Hf Hf Hf Hf O O O O O O O Hf O Hf Hf O Hf O Hf Hf O O O O O Hf O O O O O O Hf O O O Hf O O Hf Hf O Hf O O Hf O Hf Hf O Hf O O O O O O Hf Hf O Ge O Sr Sr O Ge O O O", "tags": "1101111100111111100001001000011101100010000010000010101010100010111001111112221212212121112122112122222122211121121221121211111222122122111222111111111111", "positions_angstrom": [[10.191, 1.133, 11.672], [1.836, 4.006, 11.741], [5.498, 1.942, 7.813], [4.939, 7.865, 11.8], [6.347, 1.653, 11.792], [3.499, 8.372, 9.652], [2.606, 7.059, 9.317], [8.848, 1.791, 12.444], [8.62, 5.064, 6.714], [3.021, 6.167, 8.02], [5.984, 9.942, 14.216], [7.868, 3.726, 11.009], [4.88, 8.689, 10.404], [7.513, 2.748, 12.275], [3.94, 5.522, 12.682], [8.422, 5.264, 17.961], [6.496, 5.859, 11.519], [2.45, 4.68, 5.811], [6.457, 4.384, 8.042], [3.416, 8.642, 6.274], [3.221, 0.674, 7.453], [8.138, 5.806, 9.355], [1.993, 8.897, 7.07], [6.089, 3.212, 6.991], [10.273, 4.509, 13.85], [8.752, 9.887, 7.336], [2.376, 6.126, 6.505], [6.188, 8.374, 7.825], [5.011, 3.895, 5.988], [3.834, 1.612, 9.932], [2.45, 5.474, 11.919], [4.422, 10.516, 14.358], [9.232, 0.253, 6.036], [7.93, 5.326, 10.895], [10.232, 5.892, 13.022], [0.744, 7.982, 7.597], [3.233, 3.182, 7.806], [9.786, 8.64, 7.508], [1.08, 7.566, 9.129], [7.53, 5.58, 7.829], [8.826, 3.444, 6.615], [0.48, 1.343, 7.654], [0.002, 1.269, 6.094], [3.533, 9.895, 5.244], [2.835, 6.042, 10.5], [3.462, 3.5, 6.207], [7.404, 2.807, 6.143], [4.726, 8.61, 7.208], [8.807, 0.345, 8.655], [3.287, 2.171, 5.3], [5.79, 6.686, 13.979], [3.953, 1.818, 8.355], [9.861, 10.1, 11.652], [2.821, 0.724, 5.847], [2.239, 3.11, 14.192], [9.991, 2.781, 5.687], [3.826, 2.573, 12.318], [9.069, 2.975, 8.157], [5.316, 6.438, 12.447], [6.768, 6.92, 7.407], [9.789, 1.638, 8.714], [0.836, 6.633, 6.667], [2.223, 2.701, 12.62], [7.237, 9.408, 7.162], [3.883, 0.144, 12.846], [10.296, 1.863, 10.207], [1.107, 1.564, 12.398], [3.229, 7.18, 5.593], [1.272, 0.677, 5.333], [9.162, 5.933, 11.802], [7.029, 3.502, 13.565], [6.133, 8.296, 9.439], [2.501, 7.126, 17.361], [7.992, 3.711, 17.896], [9.978, 10.557, 17.174], [10.854, 5.44, 22.827], [2.797, 5.446, 22.866], [8.365, 3.698, 21.058], [3.701, 1.873, 17.126], [1.649, 0.19, 22.447], [4.45, 2.045, 19.089], [10.891, 3.689, 20.87], [2.798, 8.939, 22.867], [9.81, 2.561, 16.126], [5.598, 5.452, 22.808], [0.639, 0.09, 18.774], [4.229, 8.944, 21.332], [8.746, 1.811, 17.59], [2.875, 5.187, 17.734], [4.462, 8.905, 19.207], [5.6, 1.951, 22.81], [1.825, 8.921, 18.92], [10.891, 7.192, 20.87], [5.64, 7.196, 20.85], [9.893, 1.731, 19.187], [6.995, 1.89, 19.02], [9.482, 5.447, 21.354], [4.789, 10.566, 17.321], [9.481, 1.948, 21.354], [1.649, 7.192, 22.449], [8.367, 7.199, 21.059], [6.89, 0.2, 22.442], [5.599, 8.949, 22.806], [3.314, 9.057, 17.442], [1.65, 3.691, 22.449], [3.111, 0.192, 21.049], [5.639, 3.695, 20.854], [2.26, 0.478, 17.544], [9.809, 7.037, 14.145], [4.913, 3.649, 17.05], [6.891, 3.698, 22.442], [7.658, 8.234, 15.902], [4.272, 1.422, 15.193], [8.039, 5.449, 22.871], [7.07, 8.746, 18.778], [3.113, 3.695, 21.052], [10.854, 8.948, 22.826], [5.846, 8.211, 15.235], [10.271, 7.788, 16.966], [2.801, 1.941, 22.866], [8.631, 5.697, 16.425], [6.891, 7.199, 22.439], [9.533, 5.79, 18.993], [2.26, 3.366, 16.92], [5.7, 7.247, 18.792], [0.725, 3.612, 15.378], [1.658, 5.429, 19.117], [4.23, 1.944, 21.335], [8.041, 1.951, 22.876], [8.363, 0.201, 21.06], [5.988, 3.633, 18.754], [8.039, 8.951, 22.872], [4.229, 5.447, 21.334], [6.065, 0.125, 18.786], [3.11, 7.194, 21.047], [9.481, 8.95, 21.353], [9.783, 8.935, 19.215], [6.958, 5.702, 18.558], [7.477, 0.254, 17.239], [5.638, 0.198, 20.853], [10.859, 1.941, 22.823], [10.889, 0.188, 20.867], [0.759, 7.193, 18.766], [8.612, 9.075, 17.42], [0.887, 5.457, 16.181], [10.032, 6.525, 15.78], [3.813, 9.264, 15.275], [4.923, 3.706, 14.377], [7.594, 9.967, 12.065], [1.261, 6.333, 12.603], [4.62, 1.176, 11.496], [4.458, 5.446, 19.094], [5.299, 10.182, 10.742], [4.993, 7.622, 16.966]]}, "run_times": ["melt and quench of 2 cells with the learned potential PET-MAD, 64 runs (154 atoms): 1,842 to 5,367 s each on 4 vCPUs (AMD EPYC, Intel Xeon).", "r²SCAN relaxation, 128 runs (154 atoms): 109 to 813 s each on 16 vCPUs (AMD EPYC, Intel Xeon).", "HSE06 single point, 4 runs (154 atoms): 447 to 645 s each on 16 vCPUs (AMD EPYC)."]}